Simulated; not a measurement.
{"formula": "La3ReO8", "space_group": "Cmcm", "property": "relaxed structure and formation energy", "method": {"name": "r²SCAN", "program": "dft", "known_error": "On oxides and halides in our tests, it missed measured formation enthalpies by 0.07 eV per atom and volumes by 1% on average. Its competing phases and elements may have used any of our builds. Put on one zero, their energies agreed within 0.13 meV per atom in nine of ten, but about one magnetic run in fifty ended in another state."}, "notes": ["A learned potential took the relaxation's first steps, and DFT finished it. No distortion of lower symmetry was looked for, except any that an order of spins or orbitals brings, so the crystal may be unstable against one.", "The values with spin–orbit coupling rest on a further run, with no atom moved. All the others leave it out.", "The hull is built from a list of measured and predicted phases of these elements, in the same method. Most of those were relaxed by a learned potential and then loosely by DFT, which in a few left the potential's cell as it was.", "In our tests the cohesive energies of 22 transition metals missed by 0.4 eV per atom on average, and a compound carries its elements' errors in proportion.", "A label such as La1 counts that element's sites, in the structure's order.", "The formation energy is relative to double hcp La, hcp Re and O₂ molecules.", "The relaxed crystal is itself among the listed phases, one from the Materials Project.", "The gap in r²SCAN is typically 20 to 30% too narrow, by our tests."], "caution": "Some of these results are doubtful; see the notes after them.", "values": {"formation_energy_eV_per_atom": -3.089, "energy_above_hull_meV_per_atom": 17, "cohesive_energy_eV_per_atom": 6.59, "band_gap_eV": 2.29, "gap_is_direct": false, "least_direct_gap_eV": 2.32, "density_g_per_cm3": 7.19, "volume_Å3_per_atom": 14.06, "magnetic_order": "none", "formation_energy_with_spin_orbit_eV_per_atom": -3.084, "band_gap_with_spin_orbit_eV": 2.21, "least_direct_gap_with_spin_orbit_eV": 2.22, "dimensions_of_bonding": 3, "is_polar": false, "nearest_neighbours_Å": {"Re–O": 1.82, "La–O": 2.33}, "neighbours": {"La1": "10 O (8 at 2.47 to 2.81 and 2 at 3.21 Å) [1 more O at 3.32 Å]", "La2": "7 O at 2.33 to 2.70 Å [2 more O at 3.24 Å]", "Re": "6 O at 1.82 to 1.95 Å [ReO₆ octahedron, angles 84 to 96°]", "O1 and O5": "1 Re at 1.82 to 1.89 Å and 2 La at 2.51 to 2.70 Å", "O2": "1 Re at 1.95 Å and 4 La (2 at 2.47 and 2 at 3.21 Å)", "O3": "4 La (2 at 2.33 and 2 at 2.47 Å)", "O4": "1 Re at 1.86 Å and 3 La (2 at 2.53 and 1 at 2.81 Å)"}, "shortest_distances_of_other_pairs_Å": {"La–Re": 3.5, "La–La": 3.63}, "lowest_mixture_of_other_formulas": [{"formula": "La6ReO12", "space_group": "R-3", "share_of_atoms": 0.633, "formation_energy_eV_per_atom": -3.34, "structure_is_by_analogy": true}, {"formula": "LaRe3O12", "space_group": "R3c", "share_of_atoms": 0.267, "formation_energy_eV_per_atom": -2.079, "structure_is_by_analogy": true}, {"formula": "La2O2(O2)", "space_group": "C2/m", "share_of_atoms": 0.1, "formation_energy_eV_per_atom": -3.141, "structure_is_by_analogy": true}], "energy_above_that_mixture_meV_per_atom": -105}, "measured": ["Measured on La3ReO8 (P21/m): volume 13.90 Å³/atom (diffraction)."], "structure": {"cell": {"a": 8.69, "b": 12.465, "c": 6.23}, "sites": [["La", "4c", 0, 0.1027, 0.25], ["La", "8g", 0.2238, 0.3847, 0.25], ["Re", "4c", 0, 0.6803, 0.25], ["O", "4c", 0, 0.5345, 0.25], ["O", "4c", 0, 0.8365, 0.25], ["O", "8e", 0.1641, 0, 0], ["O", "8f", 0, 0.3042, 0.0472], ["O", "8g", 0.217, 0.6877, 0.25]], "relaxed_in": "r²SCAN", "before_relaxation": {"source": "a calculated one from the Materials Project", "space_group": "P2_1/m", "cell": {"a": 7.609, "b": 6.328, "c": 7.618, "beta": 110.15}, "sites": [["La", "2e", 0.0998, 0.25, 0.3971], ["La", "2e", 0.1667, 0.25, 0.8917], ["La", "2e", 0.6076, 0.25, 0.3412], ["Re", "2e", 0.6841, 0.25, 0.8215], ["O", "2e", 0.4709, 0.25, 0.5957], ["O", "2e", 0.5395, 0.25, 0.9728], ["O", "2e", 0.8408, 0.25, 0.6646], ["O", "2e", 0.9119, 0.25, 0.0315], ["O", "4f", 0.1652, 0.5007, 0.6636], ["O", "4f", 0.3052, 0.0481, 0.1945]]}}, "notes_on_the_results": {"notes": ["The crystal's relaxation began in space group P2_1/m with 24 atoms in the primitive cell, and ended within 0.03 Å of the higher symmetry of space group Cmcm.", "Through its 10 O, La1 shares faces with 2 La, edges with 8 La and 2 Re, and corners with 2 La and 2 Re. Through its 7 O, La2 shares faces with 2 La, edges with 3 La and 1 Re, and corners with 3 La and 3 Re. Through its 6 O, Re shares edges with 4 La, and corners with 8 La.", "The crystal lies 17 meV per atom above another structure of this formula, one built by analogy with a form of Pr₃ReO₈, in space group P2_1/c. That structure has a formation energy of −3.106 eV per atom and 14.1 Å³ per atom, and is listed with 48 atoms in its primitive cell. On its own mesh of k-points, that structure's gap is 2.3 eV in r²SCAN.", "No moments survive from a start with parallel spins.", "The band gap is indirect, from a point near k = (0.32, 0.16, 0) to the zone-boundary point k = (0, 1, 0). The least direct gap lies at Γ. Here k is in the reciprocal axes of the conventional cell."]}, "run_times": {"relaxation_and_ground_state": ["The learned potential PET-MAD, first guess at the structure, which DFT may not use (24 atoms): 10 s on 4 vCPUs (Intel Xeon).", "r²SCAN single point, 2 runs (24 atoms): 14 s (24 k-points) and 30 s (30 k-points, spin-polarised) on 4 vCPUs (AMD EPYC).", "r²SCAN relaxation, 2 runs (24 atoms): 13 s (120 k-points, 2 steps) and 16 s (30 k-points, 8 steps) on 16 vCPUs (AMD EPYC).", "r²SCAN single point with band energies, 3 runs (24 atoms, 30 k-points): from 8 s (bands at 20 k-points) to 17 s (bands at 93 k-points) on 16 vCPUs (AMD EPYC), summing to 40 s.", "r²SCAN+SOC single point with band energies (24 atoms, 24 k-points, bands at 14 k-points): 29 s on 16 vCPUs (AMD EPYC).", "Together these used 30 vCPU-minutes."]}}